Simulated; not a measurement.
{"formula": "Hf3GeO8", "space_group": "I-42m", "property": "point defect", "of": {"defect": "Ge on Hf's site", "site": ["Hf", "4d", 0, 0.5, 0.25]}, "method": {"name": "DD-RSH-CAM supercell at one k-point, with the atoms held where r²SCAN left them after a search in PBEsol, and corrected for its size", "program": "VASP 6.6.1, with our DFT code for the band gap and the permittivities, and pydefect 0.10.1 for the correction", "known_error": "This sort of defect wasn't checked systematically, but donors' levels deeper than 0.1 eV were 0.4 eV from measured ones on average, and anion vacancies' 0.2 eV."}, "notes": ["An electron that might trap itself beside it wasn't sought. This Ge has no valence electron left to give once the defect's charge is 0, so at +2 the further holes are on the host's atoms, some of which may have formed a new bond. Only the nearest neighbours are listed, so longer bonds may be left out.", "The remaining notes are on the crystal's structure and ground state.", "The gap in r²SCAN is typically 20 to 30% too narrow, by our tests."], "caution": "Some of these results are doubtful; see the notes after them.", "values": {"host_band_gap_eV": 7.51, "stable_charges": null, "transition_levels": [{"charges": "+2/0", "above_valence_band_eV": null, "below_conduction_band_eV": null}, {"charges": "0/-2", "above_valence_band_eV": 5.28, "below_conduction_band_eV": 2.23}]}, "structure": {"cell": {"a": 4.984, "c": 10.442}, "sites": [["Hf", "2a", 0, 0, 0], ["Hf", "4d", 0, 0.5, 0.25], ["Ge", "2b", 0, 0, 0.5], ["O", "8i", 0.1966, 0.1966, 0.1599], ["O", "8i", 0.2148, 0.2148, 0.4113]], "relaxed_in": "r²SCAN", "starting_structure": "a calculated one from the Materials Project"}, "ground_state": {"method": "r²SCAN", "program": "our DFT code", "energy_above_hull_meV_per_atom": 12, "magnetic_order": "none"}, "notes_on_the_results": {"notes": ["Charges from +2 to −2 were calculated, in a supercell of 60 atoms whose images lie 9.5 Å apart. There, at one mean-value k-point, away from Γ, VASP relaxed 17 defect structures with PBEsol, and then, with r²SCAN, the best at each charge that the defect held. A relaxation stops, often at its first step in the second functional, once it is predicted to gain under 4 meV more in the first or 8 meV in the second, and that gain is counted. One that runs out of steps may have up to 50 meV left. The size correction (after Kumagai and Oba) uses a static permittivity of 15 to 26 by axis. Of two sites it is on the one that is lowest at a charge of 0, by 2.06 eV in PBEsol. Its other charges were started only there, and on another site its levels may differ.", "VASP then ran DD-RSH-CAM on five of the defect's structures and on the perfect cell, with the atoms held. Those are the states that were stable in r²SCAN or might become so, and the hybrid hasn't tested any other charge. The valence-band top is the perfect cell's highest level, moved by r²SCAN's step from its k-point to the true top, and the gap of 7.5 eV is DD-RSH-CAM's by our DFT code. These values leave out spin–orbit coupling, which narrows the ground state's gap by 0.04 eV. DD-RSH-CAM's share of exact exchange falls from 100% at short range to 22% at long range, which is the inverse of the crystal's electronic permittivity, and is half way between at 0.3 Å. Where a band edge is made of d levels whose shell isn't full, DD-RSH-CAM's gap can be far too wide: by 1 to 3 eV in the monoxides from MnO to NiO (Liu et al., 2020, J. Phys.: Condens. Matter 32, 015502). In our tests it is 0.7 eV too wide in TiO₂, whose shell is empty, and in LiCoO₂, whose cobalt has no moment, it is 6.5 eV where HSE06 gives 4.2.", "The study in r²SCAN has these doubts. A hole traps itself beside it by 0.46 eV, and in the perfect crystal by 0.49 eV, so the defect hardly binds it, and the energy and levels at a charge of +1 aren't counted. Whether a charge more positive than 0 is stable isn't known, since that turns on an energy that this method can't give. The hybrid ran only on its structures, so a level beside a charge of +1 isn't settled here either.", "As the Fermi level rises through the gap, the defect's charge seems to go from +2 to 0, then −2. (+2/0) isn't settled, and came out 1.28 eV above the valence-band top and 6.23 eV below the conduction-band bottom. It takes more than one electron at once (negative U), and there the charge +1 lies 0.32 eV higher. (0/−2) lies 5.28 eV above the valence-band top and 2.23 eV below the conduction-band bottom. It takes more than one electron at once (negative U), and there the charge −1 lies 0.71 eV higher.", "Counting from the valence-band top, the study from r²SCAN's energies, in HSE06's gap of 6.4 eV, has (+2/+1) unsettled at 0.40 eV; (+1/0) at 0.46 eV; (0/−2) at 4.48 eV. That puts (+1/0) 5.92 eV and (0/−2) 1.90 eV below HSE06's conduction-band bottom. That study's energy at a charge of +1 isn't plain r²SCAN's, whose self-interaction tends to spread a carrier. The trapped hole's energy is taken from its orbital, as calculated in the same structure without that carrier. Not all of that study's levels are settled.", "At a charge of 0, it has 4 O at 1.80 Å, where Hf had 8 O at 2.03 to 2.45 Å (of which 4 O are now 2.71 Å away). At a charge of −2, it has 8 O at 2.18 to 2.57 Å, where Hf had 8 O at 2.03 to 2.45 Å. At a charge of +2, it has 5 O at 1.78 to 2.05 Å, where Hf had 8 O at 2.03 to 2.45 Å (of which 3 O are now 2.78 to 2.91 Å away), and lies 0.5 Å off the site, and one O atom has moved 1.4 Å off its site.", "At a charge of +2, DD-RSH-CAM leaves a force of 1.5 eV/Å, net of any in the perfect cell, on an atom, so that state might gain up to some tenths of an eV by relaxing. With self-interaction taken out, the study in r²SCAN traps a hole 0.46 eV from the valence-band top, at a charge of +1. Methods can differ by half an eV or more on such a carrier, even on one structure."]}, "run_times": {"this_property": ["Our DFT code, r²SCAN DFPT permittivity and Born charges with their ground state (12 atoms, 75 k-points, further k-points of its own for the field's response): 17 s on 4 vCPUs (Intel Xeon 6975P-C).", "Our DFT code, RPA@r²SCAN dielectric matrix at one q-point with its ground state (12 atoms, 9 k-points, 1,164 empty bands, 150 eV screening cutoff): 25 s on 16 vCPUs (AMD EPYC).", "Our DFT code, DD-RSH-CAM single point (12 atoms, 75 k-points): 24 s on 16 vCPUs (AMD EPYC).", "Our DFT code, DD-RSH-CAM's screened stand-in single point with band energies (12 atoms, 75 k-points, bands at 6 k-points): 72 s on 16 vCPUs (AMD EPYC).", "Our DFT code, HSE06 single point with band energies (12 atoms, 75 k-points, bands at 6 k-points): 70 s on 16 vCPUs (AMD EPYC).", "Our DFT code, r²SCAN single point with band energies (12 atoms, 147 k-points, bands at 4 k-points): 12 s on 4 vCPUs (Intel Xeon Platinum 8259CL).", "Our DFT code, r²SCAN DFPT Γ-point phonons, permittivity and Born charges with their ground state (12 atoms, 75 k-points, further k-points of its own for the field's response): 65 s on 4 vCPUs (Intel Xeon 6975P-C).", "pydefect, finite-size charge corrections, 25 runs: 2 to 4 s each on 4 vCPUs, summing to 75 s.", "Its runs, timed or not, include those on the perfect crystal, and the semilocal search for the defect's structures."]}}